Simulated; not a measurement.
{"formula": "MgNi15Ge4", "space_group": "P4/mmm", "property": "plasma frequency and Fermi velocity", "method": {"name": "r²SCAN", "program": "The DFT code and BoltzTraP2 26.3.1", "known_error": "In our tests on 28 metals, its plasma frequencies missed the measured ones by 13% in the median and were mostly too high, most of all in the magnets Fe and FeSn, at 1.7 and 2.6 times the measured."}, "notes": ["BoltzTraP2 interpolated the bands from 630 irreducible k-points. The sums over the Fermi surface are at 300 K, without spin–orbit coupling. The plasma frequency is Drude's, unscreened. All electrons are taken to have one mean free path λ, which isn't calculated. Correlations that make electrons heavier are left out.", "These are the figures of the magnetic order that is given, and can change much with that order.", "The remaining notes are on the crystal's structure and ground state.", "r²SCAN can give a metal moments that are too large, or that the real one lacks, and can choose the wrong order."], "caution": "The crystal's structure or ground state is in some doubt; see the notes after the results.", "structure": {"cell": {"a": 3.547, "c": 17.74}, "sites": [["Mg", "1a", 0, 0, 0], ["Ni", "1c", 0.5, 0.5, 0], ["Ni", "2e", 0, 0.5, 0.5], ["Ni", "2h", 0.5, 0.5, 0.2038], ["Ni", "2h", 0.5, 0.5, 0.401], ["Ni", "4i", 0, 0.5, 0.1045], ["Ni", "4i", 0, 0.5, 0.3016], ["Ge", "2g", 0, 0, 0.201], ["Ge", "2g", 0, 0, 0.4008]], "relaxed_in": "r²SCAN", "starting_structure": "a calculated one from the Alexandria database"}, "values": {"plasma_frequency_eV": 2.13, "rms_fermi_velocity_1e5_m_per_s": 1.88, "resistivity_times_mean_free_path_1e-16_ohm_m2": 24.8, "lowest_plasma_frequency_eV": 1.58, "highest_plasma_frequency_eV": 2.36, "resistivity_times_mean_free_path_along_best_axis_1e-16_ohm_m2": 20.1, "resistivity_times_mean_free_path_along_worst_axis_1e-16_ohm_m2": 46.7, "spin_polarisation_of_current_percent": 25}, "ground_state": {"method": "r²SCAN", "program": "dft", "energy_above_hull_meV_per_atom": 23, "magnetic_order": "ferromagnetic", "kind_of_order_is_decided_in_this_method": false}, "notes_on_the_results": {"notes": ["The plasma frequency is 2.36 eV in the ab plane and 1.58 along c, with a root mean square of 2.13.", "The resistivity times λ is 20.1 × 10⁻¹⁶ Ω m² in the ab plane and 46.7 along c, with a harmonic mean of 24.8.", "The mean plasma frequency is 1.68 eV for the majority spin and 1.31 eV for the minority spin, which add in squares. In these sums the two spins have 0.10 and 0.45 states per eV and atom, with root-mean-square velocities of 3.45 and 1.28 × 10⁵ m/s. With one relaxation time, the current's spin polarisation is 25%, in favour of the majority spin.", "The remaining notes are on the crystal's structure and ground state.", "The magnetic order is undecided, since the lowest states are too close to rank with confidence."]}, "run_times": {"this_property": ["r²SCAN single point with band energies, 9 runs (20 atoms, 968 k-points, spin-polarised): from 60 s (bands at 45 k-points) to 2.4 min (bands at 210 k-points) on 16 vCPUs (AMD EPYC), summing to 13 min.", "r²SCAN single point with band energies, 3 runs (20 atoms, 968 k-points, spin-polarised): from 5 s (bands at 112 k-points) to 6 s (bands at 160 k-points) on one H100 GPU, summing to 17 s.", "BoltzTraP2, band interpolation and Boltzmann transport, 4 runs (20 atoms, 34 bands): from 7 s (45 irreducible k-points) to 15 s (630 irreducible k-points) on 4 vCPUs (Intel Xeon), summing to 37 s.", "Together these used 3.4 vCPU-hours and 17 s of an H100."]}}